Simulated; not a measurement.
{"formula": "SrMgPdAg", "space_group": "R3m", "property": "relaxed structure and formation energy", "method": {"name": "r²SCAN", "program": "dft", "known_error": "On alloys and other crystals with few anions or none in our tests, it missed measured formation enthalpies by 0.05 eV per atom and volumes by 1.5% on average. Its competing phases and elements may have used any of our builds. Put on one zero, their energies agreed within 0.13 meV per atom in nine of ten, but about one magnetic run in fifty ended in another state."}, "notes": ["A learned potential took the relaxation's first steps, and DFT finished it. No distortion of lower symmetry was looked for, except any that an order of spins or orbitals brings, so the crystal may be unstable against one.", "The hull is built from a list of measured and predicted phases of these elements, in the same method. Most of those were relaxed by a learned potential and then loosely by DFT, which in a few left the potential's cell as it was.", "In our tests the cohesive energies of 22 transition metals missed by 0.4 eV per atom on average, and a compound carries its elements' errors in proportion.", "The states at the Fermi level are averaged over about 0.1 eV.", "Our list of phases has no other structure of this formula, so none was compared."], "values": {"formation_energy_eV_per_atom": -0.436, "energy_above_hull_meV_per_atom": 68, "cohesive_energy_eV_per_atom": 3.05, "band_gap_eV": 0.0, "states_at_fermi_level_per_eV_per_atom": 0.37, "unenhanced_sommerfeld_coefficient_mJ_per_K2_per_mol_of_atoms": 0.86, "density_g_per_cm3": 5.5, "volume_Å3_per_atom": 24.61, "magnetic_order": "none", "dimensions_of_bonding": 3, "is_polar": true, "nearest_neighbours_Å": {"Mg–Pd": 2.7, "Mg–Ag": 2.77, "Sr–Pd": 3.14}, "neighbours": {"Sr": "4 Pd (1 at 3.14 and 3 at 3.44 Å), 4 Ag (1 at 3.21 and 3 at 3.40 Å) and 6 Mg (3 at 3.66 and 3 at 3.87 Å)", "Mg": "3 Pd at 2.70 Å, 3 Ag at 2.77 Å and 6 Sr (3 at 3.66 and 3 at 3.87 Å) [distorted icosahedron]", "Pd": "3 Mg at 2.70 Å, 3 Ag at 2.87 Å and 4 Sr (1 at 3.14 and 3 at 3.44 Å)", "Ag": "3 Mg at 2.77 Å, 3 Pd at 2.87 Å and 4 Sr (1 at 3.21 and 3 at 3.40 Å)"}, "lowest_mixture_of_other_formulas": [{"formula": "SrAg", "space_group": "Pnma", "share_of_atoms": 0.5, "formation_energy_eV_per_atom": -0.289, "structure_is_from": "the Materials Project"}, {"formula": "MgPd", "space_group": "Pm-3m", "share_of_atoms": 0.5, "formation_energy_eV_per_atom": -0.717, "structure_is_from": "the Materials Project"}], "energy_above_that_mixture_meV_per_atom": 68}, "structure": {"cell": {"a": 4.631, "c": 15.899}, "sites": [["Sr", "3a", 0, 0, 0], ["Mg", "3a", 0, 0, 0.4907], ["Pd", "3a", 0, 0, 0.8023], ["Ag", "3a", 0, 0, 0.2017]], "relaxed_in": "r²SCAN", "before_relaxation": {"source": "a calculated one from the Alexandria database", "space_group": "R3m", "cell": {"a": 4.657, "c": 15.932}, "sites": [["Sr", "3a", 0, 0, 0], ["Mg", "3a", 0, 0, 0.4898], ["Pd", "3a", 0, 0, 0.7992], ["Ag", "3a", 0, 0, 0.2043]]}}, "notes_on_the_results": {"notes": ["The formation energy is relative to fcc Sr (ferromagnetic in r²SCAN, unlike the real metal; the moments lower that metal by about 8 meV per Sr atom), hcp Mg, fcc Pd (ferromagnetic in r²SCAN, unlike the real metal; the moments lower that metal by about 10 meV per Pd atom) and fcc Ag.", "No lower state came from starting with parallel spins."]}, "run_times": {"relaxation_and_ground_state": ["The learned potential PET-MAD, first guess at the structure, which DFT may not use (4 atoms): 9 s on 4 vCPUs (AMD EPYC).", "r²SCAN single point, 4 runs (4 atoms): from 6 s to 10 s (both of those: 320 k-points, spin-polarised, light settings) on 4 vCPUs, summing to 30 s.", "r²SCAN relaxation (4 atoms, 448 k-points, 5 steps): 16 s on 4 vCPUs (Intel Xeon).", "r²SCAN relaxation (4 atoms, 2,560 k-points, 6 steps): 20 s on 16 vCPUs (AMD EPYC).", "r²SCAN single point with band energies (4 atoms, 675 k-points, bands at 208 k-points): 16 s on 4 vCPUs (AMD EPYC).", "Together these used 10 vCPU-minutes."]}}